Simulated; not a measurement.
{"formula": "BaBi2Nb2O9", "space_group": "I4/mmm", "property": "dielectric response", "method": {"name": "r²SCAN perturbation theory, at 0 K", "program": "dft", "known_error": "In our tests of r²SCAN on salts of Pb or Bi, without spin–orbit coupling, no electronic permittivity under 10 was compared with a measurement."}, "notes": ["The indices and the reflectance, at normal incidence, hold well below the gap and above the vibrations, and the polarisability is by Clausius and Mossotti's relation. A single permittivity is a mean over directions, and the single index and the reflectance follow from the mean electronic permittivity. The principal indices are listed lowest first, and the birefringence is their spread.", "Tensors have x along a and y in the plane of a and b, and a Born tensor is that of the atom at its site's listed position, with a row for each direction of the field. An element's sites are numbered in the structure's order.", "The listed frequencies are harmonic, at Γ and transverse, with each degenerate set given once, and a negative one is imaginary. Stability away from Γ wasn't calculated.", "The remaining notes are on the crystal's structure and ground state.", "The gap in r²SCAN is typically 20 to 30% too narrow, by our tests."], "caution": "The crystal's structure or ground state is in some doubt; see the notes after the results.", "structure": {"cell": {"a": 3.943, "c": 24.663}, "sites": [["Ba", "2a", 0, 0, 0], ["Bi", "4e", 0, 0, 0.2012], ["Nb", "4e", 0, 0, 0.4105], ["O", "2b", 0, 0, 0.5], ["O", "4d", 0, 0.5, 0.25], ["O", "4e", 0, 0, 0.3351], ["O", "8g", 0, 0.5, 0.0822]], "relaxed_in": "r²SCAN", "starting_structure": "a calculated one from the Open Quantum Materials Database"}, "values": {"static_permittivity": null, "electronic_permittivity": 5.98, "ionic_permittivity": null, "refractive_index": 2.45, "principal_refractive_indices": [2.372, 2.482, 2.482], "birefringence": 0.109, "reflectance_below_the_gap": 0.176, "electronic_polarisability_Å3_per_formula_unit": 28.6, "static_permittivity_tensor": null, "electronic_permittivity_tensor": [[6.16, 0, 0], [0, 6.16, 0], [0, 0, 5.63]], "born_charges_e": [{"site": "Ba", "mean": 2.78, "tensor": [[2.79, 0, 0], [0, 2.79, 0], [0, 0, 2.77]]}, {"site": "Bi", "mean": 4.73, "tensor": [[5.18, 0, 0], [0, 5.18, 0], [0, 0, 3.82]]}, {"site": "Nb", "mean": 8.18, "tensor": [[8.44, 0, 0], [0, 8.44, 0], [0, 0, 7.66]]}, {"site": "O1", "mean": -3.27, "tensor": [[-2.35, 0, 0], [0, -2.35, 0], [0, 0, -5.11]]}, {"site": "O2", "mean": -2.89, "tensor": [[-3.21, 0, 0], [0, -3.21, 0], [0, 0, -2.26]]}, {"site": "O3", "mean": -3.02, "tensor": [[-2.27, 0, 0], [0, -2.27, 0], [0, 0, -4.53]]}, {"site": "O4", "mean": -3.37, "tensor": [[-6.55, 0, 0], [0, -1.81, 0], [0, 0, -1.76]]}], "infrared_active_frequencies_cm-1": [-79, 42, 62, 126, 163, 176, 259, 302, 330, 438, 537, 543, 730], "permittivity_that_each_adds": null, "other_optical_frequencies_cm-1": [-13, 76, 140, 141, 168, 208, 263, 285, 420, 433, 448, 532, 794], "highest_polar_longitudinal_frequency_cm-1": 794}, "ground_state": {"method": "r²SCAN", "program": "dft", "energy_above_hull_meV_per_atom": 21, "magnetic_order": "none"}, "notes_on_the_results": {"notes": ["The static permittivity is too unsure to count as a result. A vibration at Γ is imaginary, at 79i cm⁻¹, so in r²SCAN the crystal would distort, unless zero-point motion or heat holds it. The ions' response holds only at a minimum. Moving the atoms along the vibration at 79i cm⁻¹ would lower the space group to Imm2 or Fmm2, or further, depending on how its components are combined. From the electrons and the real vibrations alone, the static permittivity would be 204 in the plane of a and b and 113 along c, with a mean of 173.", "The lowest optical vibration's kinetic energy is 62% O and 33% Bi, and the highest one's 86% O and 14% Nb.", "By site, the lowest vibration's kinetic energy is 33% Bi, 32% O3 and 23% O4.", "The structure's symmetry forbids piezoelectricity.", "The remaining notes are on the crystal's structure and ground state.", "The crystal lies 21 meV per atom above another structure of this formula, one from the Materials Project in space group Cmc2_1."]}, "run_times": {"this_property": ["r²SCAN DFPT Γ-point phonons, permittivity and Born charges with their ground state (14 atoms, 100 k-points, further k-points of its own for the field's response): 42 s on 16 vCPUs (AMD EPYC)."]}}